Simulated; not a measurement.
{"formula": "LiBF4", "space_group": "P3_121", "property": "relaxed structure and formation energy", "method": {"name": "r²SCAN", "program": "dft", "known_error": "On oxides and halides in our tests, it missed measured formation enthalpies by 0.07 eV per atom and volumes by 1% on average. Its competing phases and elements may have used any of our builds. Put on one zero, their energies agreed within 0.13 meV per atom in nine of ten, but about one magnetic run in fifty ended in another state."}, "notes": ["A learned potential took the relaxation's first steps, and DFT finished it. No distortion of lower symmetry was looked for, except any that an order of spins or orbitals brings, so the crystal may be unstable against one.", "The hull is built from a list of measured and predicted phases of these elements, in the same method. Most of those were relaxed by a learned potential and then loosely by DFT, which in a few left the potential's cell as it was.", "A label such as F1 counts that element's sites, in the structure's order.", "The formation energy is relative to bcc Li, α-rhombohedral B and F₂ molecules.", "The gap of a halide in r²SCAN is typically 25 to 35% too narrow, by our tests."], "structure": {"cell": {"a": 4.815, "c": 10.917}, "sites": [["Li", "3a", 0.4557, 0, "1/3"], ["B", "3b", 0.45, 0, "5/6"], ["F", "6c", 0.0889, 0.6628, 0.2657], ["F", "6c", 0.1529, 0.7418, 0.7983]], "relaxed_in": "r²SCAN", "before_relaxation": {"source": "a measured one from the Crystallography Open Database", "space_group": "P3_121", "cell": {"a": 4.892, "c": 11.002}, "sites": [["Li", "3a", 0.4622, 0, "1/3"], ["B", "3b", 0.4616, 0, "5/6"], ["F", "6c", 0.1045, 0.6785, 0.2615], ["F", "6c", 0.1756, 0.7542, 0.7924]]}}, "values": {"formation_energy_eV_per_atom": -3.172, "energy_above_hull_meV_per_atom": 5, "cohesive_energy_eV_per_atom": 5.05, "band_gap_eV": 9.42, "gap_is_direct": false, "least_direct_gap_eV": 9.45, "density_g_per_cm3": 2.13, "volume_Å3_per_atom": 12.18, "magnetic_order": "none", "dimensions_of_bonding": 3, "is_polar": false, "nearest_neighbours_Å": {"B–F": 1.4, "Li–F": 1.85}, "neighbours": {"Li": "4 F (2 at 1.85 and 2 at 1.87 Å) [LiF₄ tetrahedron, angles 103 to 118°]", "B": "4 F at 1.40 Å", "F1": "1 B at 1.40 Å and 1 Li at 1.85 Å", "F2": "1 B at 1.40 Å and 1 Li at 1.87 Å"}, "lowest_mixture_of_other_formulas": [{"formula": "Li2(BF4)F", "space_group": "I4_1/amd", "share_of_atoms": 0.667, "formation_energy_eV_per_atom": -3.147, "structure_is_from": "the Materials Project"}, {"formula": "BF3", "space_group": "P2_1/c", "share_of_atoms": 0.333, "formation_energy_eV_per_atom": -2.998, "structure_is_from": "the Materials Project"}], "energy_above_that_mixture_meV_per_atom": -74}, "measured": ["Measured at 200 K: a = 4.892 Å and c = 11.002 Å (Matsumoto et al., The Journal of Physical Chemistry B, 2006; COD 1505727). The relaxed volume is 3.9% smaller. In the measured cell, the relaxed fractional coordinates put every atom within 0.12 Å of its measured place.", "The measured enthalpy of formation is −3.176 eV per atom, at 298 K, by reaction calorimetry, taken here to be of the form with space group P3_121 (Gross et al., Transactions of the Faraday Society, 1968).", "A measured enthalpy of formation is usually for about 298 K, and from the elements in their standard states. It includes zero-point motion and the heat that the compound and its elements take up from 0 K, which a calculated formation energy leaves out.", "Measured: density 1.967 g/cm³.", "Measured: formation enthalpy -1876 kJ/mol (298 K).", "Measured: formation enthalpy -1838.4 kJ/mol (298 K).", "Measured: volume 12.67 Å³/atom (200 K, diffraction)."], "notes_on_the_results": {"notes": ["Through its 4 F, Li shares corners with 4 B. Through its 4 F, B shares corners with 4 Li.", "The crystal lies 5 meV per atom above another structure of this formula, one from our own calculations in space group Cmcm. That structure has a formation energy of −3.177 eV per atom and 10.0 Å³ per atom, and is listed with 12 atoms in its primitive cell. On its own mesh of k-points, that structure's gap is 9.8 eV in r²SCAN.", "No moments survive from a start with parallel spins.", "The band gap is indirect, from M to Γ. The least direct gap lies at Γ."]}, "run_times": {"relaxation_and_ground_state": ["r²SCAN single point, 2 runs (18 atoms): 16 s (243 k-points) and 17 s (75 k-points, spin-polarised) on 4 vCPUs (AMD EPYC).", "r²SCAN relaxation (18 atoms, 75 k-points, 6 steps): 9 s on 16 vCPUs (AMD EPYC).", "r²SCAN single point with band energies (18 atoms, 75 k-points, bands at 52 k-points): 8 s on 16 vCPUs (AMD EPYC).", "r²SCAN single point with band energies (18 atoms, 75 k-points, bands at 23 k-points): 15 s on 4 vCPUs (AMD EPYC).", "Together these used 7.7 vCPU-minutes."]}}